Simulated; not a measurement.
{"formula": "C8H12FeKN8", "space_group": "C2/c", "property": "refractive index and optical absorption", "method": {"name": "r²SCAN+rVV10 by independent particles, moved to HSE06's gap, without excitons, local fields, phonons or spin–orbit coupling", "program": "dft", "known_error": "We have no test on magnets, and in our tests on 54 other crystals with direct gaps over 1.2 eV, it missed the refractive index measured below the gap by 3% on average."}, "notes": ["HSE06 can open a false gap in a magnetic chalcogenide, pnictide or intermetallic compound of V, Cr, Fe, Co or Ni that is really a metal, or make a real gap far too wide: in one of our tests three times the measured one.", "The onsets share the error of HSE06's gap. In our tests on 44 magnetic insulators of 3d metals, HSE06 missed the measured gap, mostly an edge of absorption, by 0.7 eV on average, and was usually too wide.", "Coordinates of k are in the reciprocal axes of the conventional cell.", "The remaining notes are on the crystal's structure and ground state.", "Without a U, the gap in r²SCAN+rVV10 of a compound with moments on an open d shell can be several times too narrow.", "r²SCAN+rVV10 can choose the wrong magnetic order, or give one to a crystal that really has none."], "caution": "Some of these results are doubtful; see the notes after them.", "values": {"refractive_index_at_long_wavelengths": 1.62, "electronic_permittivity": 2.63, "refractive_index_at_589_nm": 1.64, "refractive_index_at_589_nm_by_polarisation": {"at 49° from a": 1.63, "at 31° from c": 1.65, "along b": 1.65}, "birefringence_at_long_wavelengths": 0.016, "birefringence_at_589_nm": 0.016, "abbe_number": 41, "onset_of_direct_absorption_at_1_per_μm_eV": 3.18, "onset_above_band_gap_eV": 0.1, "onset_of_direct_absorption_at_10_per_μm_eV": 4.71, "direct_absorption_at_589_nm_per_μm": 0, "efficiency_of_an_ideal_solar_cell_0.5_μm_thick_by_direct_absorption_percent": 0.6}, "structure": {"cell": {"a": 13.41, "b": 7.689, "c": 13.509, "beta": 108.28}, "sites": [["K", "4e", 0, 0.2049, 0.25], ["Fe", "4c", 0.25, 0.25, 0], ["C", "8f", 0.0869, 0.3748, 0.6447], ["C", "8f", 0.1294, 0.2, 0.0417], ["C", "8f", 0.1959, 0.1208, 0.8738], ["C", "8f", 0.1902, 0.4646, 0.9368], ["N", "8f", 0.0552, 0.171, 0.0661], ["N", "8f", 0.1348, 0.2265, 0.6064], ["N", "8f", 0.1648, 0.0395, 0.7975], ["N", "8f", 0.1549, 0.4033, 0.3996], ["H", "8f", 0.0147, 0.3297, 0.6568], ["H", "8f", 0.0836, 0.1823, 0.5368], ["H", "8f", 0.0695, 0.4778, 0.5867], ["H", "8f", 0.1494, 0.1271, 0.6607], ["H", "8f", 0.1417, 0.4211, 0.7175], ["H", "8f", 0.2045, 0.2588, 0.5952]], "relaxed_in": "r²SCAN+rVV10", "starting_structure": "a measured one from the Crystallography Open Database"}, "ground_state": {"method": "r²SCAN+rVV10", "program": "dft", "energy_above_hull_meV_per_atom": 181, "magnetic_order": "ferromagnetic", "kind_of_order_is_decided_in_this_method": false}, "notes_on_the_results": {"notes": ["Every transition is moved up by 2.17 eV, which makes the least direct gap 3.08 eV, as in HSE06. That is also its band gap.", "The transition across r²SCAN+rVV10's least direct gap, at the zone-boundary point k = (1, 0, 0), is forbidden or nearly so: its Kane energy 2|p|²/m is under 0.01 eV. The first transition at that point whose mean Kane energy is 1 eV or more lies 2.47 eV higher.", "Some polarisation reaches 1 per μm at 3.17 eV, but from 3.27 to 4.64 eV none does, and only at 4.75 eV do they all. The first polarisation lies along b and the last along b, 0° apart. In between, the strongest absorption falls back to 0.00 per μm, at 3.42 eV.", "Up to 10 eV, the mean ε₂, smoothed, has 5 peaks, of which the lowest in energy and the most prominent are 0.61 at 4.8 eV, 1.3 at 5.6 eV, 3.4 at 8.3 eV and 3.2 at 9.5 eV.", "Sunlight (AM1.5G) offers 1.4 mA/cm² above the band gap of 3.08 eV, of which a film 500 nm thick on a mirror, with no reflection at its front, absorbs 0.2. With only the radiative loss of a perfect absorber with that gap, a film's efficiency would be 0.6%. That is as uncertain as the absorption near the edge.", "The shift exceeds the gap that it corrects, so the strength of the absorption near the edge is uncertain. Where that absorption is strong, the index is uncertain too, even at long wavelengths. In a magnet one shift for all transitions is crude, and those within an ion's own shell, which colour many such crystals, are missing.", "A weaker band lies below the main absorption, and the onset at 1 per μm may be either's.", "The remaining notes are on the crystal's structure and ground state.", "Its volume ends 6% smaller than in the measured structure from which it began.", "The magnetic order is undecided, since the lowest states are too close to rank with confidence. The spins lie 7.7 Å or more apart and hardly couple, so they would be paramagnetic at all but the lowest temperatures."]}, "run_times": {"this_property": ["HSE06 single point with band energies (60 atoms, 15 k-points, bands at 5 k-points, spin-polarised): 91 s on 32 vCPUs (AMD EPYC).", "r²SCAN+rVV10 single point with independent-particle optics, 2 runs (60 atoms, 72 k-points, spin-polarised): 2.4 min (1 k-point for the optics, 83 empty bands) and 64 min (164 empty bands) on 16 vCPUs (AMD EPYC).", "Together these used 19 vCPU-hours."]}}